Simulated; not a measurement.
{"material": "amorphous SiO₂/largely crystalline HfO₂ with an oxide layer of Pr", "family": "dipole layers between amorphous silica and largely crystalline hafnia", "design": {"dopant": "Pr", "codopant": null, "share": 50}, "added_cations_1e14_per_cm2": {"Pr": 7.26}, "method": "Learned potentials made this structure. NEP89 quenched the two films, and PET-MAD relaxed them, and then, with every mass set to 25 u, melted the middle of the stack at 5000 K, held it at 3200 K for 4.5 ps, cooled it to 1400 K in 9 ps and then to 100 K, and relaxed it. r²SCAN in our DFT code at 500 eV (PAW, Γ point, dipole correction) then relaxed it for up to 12 steps, towards 0.12 eV/Å. Atoms tagged 0 stayed where the potentials put them, and those tagged 2 moved as one body. The undoped stacks' and crystalline oxides' values were calculated beforehand in our DFT code, with the same PAW files. A threshold shift is the vacuum step of a blank, which is the same stack with a layer of HfO₂, less this stack's. The learned potential is poor for open 4f shells, so it melted La in place of Pr, and only the DFT relaxation tells the two apart. There Pr is trivalent, with its 4f electrons held in the core, so their levels are left out of the gap.", "check_against_measurements": "This method missed its check: for six elements, differences between mean shifts were 0.32 V off, where 0.25 was allowed and predicting no change gives 0.44. That supports a large change's direction, and not its size. The other quantities are unchecked. No measured shift was compared for Pr.", "limits": "There is no silicon channel, gate metal or fixed charge, and the layer was put at the interface by hand. The potentials have no explicit long-range electrostatics. PET-MAD's energies favour large dipoles more than r²SCAN's do, so it probably exaggerates differences between layers. The slab's free faces can set its gap. The melt's height is fixed by an assumed volume for each oxide, which the added thickness mostly repeats.", "note": "This is one small glass. Its step scatters from glass to glass by 0.6 to 1.2 V, depending on the layer, so only the mean of many is a prediction. A state's shares are as our DFT code divides it among the atoms, and another division would give other shares.", "caution": "Some of these results are doubtful; see the notes after them.", "zero_of_the_shifts": "The blank only adds HfO₂ to HfO₂, which should shift nothing, yet its vacuum step lies 0.26 ± 0.05 V from that of the stack with no layer, for an unknown cause. So the zero of these shifts is unsure by about that much, and those from the blank were mostly more negative than the measured ones.", "threshold_shift_of_all_cells_V": {"mean": -0.682, "standard_error": 0.071, "cells": 128, "mean_from_the_stack_with_no_layer": -0.417}, "r2SCAN": {"vacuum_step_hafnia_less_silica_eV": -0.167, "slab_gap_eV": 4.094, "highest_filled_state_shares": {"O": 0.95, "Si": 0.0, "Hf": 0.03, "Pr": 0.02}, "lowest_empty_state_shares": {"O": 0.68, "Si": 0.16, "Hf": 0.03, "Pr": 0.13}, "threshold_shift_V": -1.202, "largest_force_left_eV_per_angstrom": 0.056, "dopants": {"Pr": {"effective_coordination_number": 5.29, "oxygen_bond_angstrom": 2.386, "share_of_its_oxygens_on_Si": 0.38, "share_of_its_oxygens_on_Hf": 0.58}}, "Si_O_Si_bridges": 43, "oxygens_on_one_Si": 10, "O_O_bonds": 0}, "structure_from_the_learned_potentials": {"cell_angstrom": [10.5, 10.5, 30.0], "elements": "O O Si O O O O Si Si O O Si O O O Si O O Si Si Si O O Si O O O Si O O Si Si O O O O O Si Si O O O Si Si O O Si O O Si O O O O O O O O O Si O Si Si O O O O Si Si O O Si Hf O O O Hf Hf O O O Hf O Hf O Hf Hf O O Hf Hf O O O O Hf O O O O Hf Hf O Hf Hf O O O O O O O O O Hf Hf Hf Hf O O O O O Hf O O Hf O O O O Hf O O O Hf Hf O O O Hf O O O Pr O Pr Pr O O Pr O O O O O O O Pr O Pr Pr O Pr", "tags": "10001011101011000110110111110011001110110101000100010101111001010000100011221212111121222222212221121212211211221112122212211111111212221122122111111111111111111111", "positions_angstrom": [[2.168, 3.635, 11.133], [0.514, 7.755, 8.28], [7.578, 5.099, 6.319], [5.448, 2.96, 7.673], [6.61, 10.234, 13.57], [6.96, 9.418, 6.102], [5.571, 9.205, 20.066], [10.207, 6.462, 11.731], [2.96, 0.336, 9.876], [1.35, 4.02, 5.735], [8.946, 5.809, 12.507], [0.034, 3.964, 6.719], [1.657, 1.104, 10.534], [6.075, 6.872, 15.97], [3.249, 5.728, 5.965], [6.077, 6.374, 8.573], [7.47, 6.648, 5.745], [9.956, 6.308, 10.139], [1.176, 2.38, 11.366], [3.808, 7.034, 6.729], [5.095, 4.976, 10.963], [10.184, 2.823, 10.89], [5.039, 7.69, 5.9], [10.486, 0.985, 13.606], [3.057, 5.652, 20.784], [1.091, 2.034, 12.979], [9.871, 1.36, 15.026], [8.878, 2.199, 11.631], [6.71, 7.757, 8.006], [0.316, 5.029, 7.91], [7.903, 0.436, 9.568], [8.673, 4.635, 13.635], [4.504, 6.445, 8.103], [2.979, 3.756, 7.806], [7.698, 1.772, 10.598], [3.863, 10.286, 11.076], [10.205, 8.008, 12.229], [4.164, 3.02, 8.63], [5.844, 4.075, 13.823], [0.524, 3.66, 18.784], [4.05, 3.232, 5.482], [1.968, 5.934, 9.668], [5.555, 2.891, 6.067], [5.051, 6.573, 14.744], [9.461, 0.794, 8.913], [3.743, 1.508, 9.038], [9.966, 0.881, 7.383], [0.665, 9.992, 13.628], [0.534, 10.145, 7.071], [2.902, 4.169, 6.215], [2.411, 9.718, 8.81], [6.055, 6.08, 10.197], [6.595, 4.036, 5.555], [8.479, 3.251, 12.788], [0.008, 2.388, 7.107], [7.755, 9.659, 10.508], [7.191, 4.901, 14.215], [3.753, 5.696, 11.531], [5.786, 4.137, 12.159], [0.559, 6.25, 8.921], [9.084, 4.483, 6.153], [10.31, 8.58, 13.784], [1.488, 8.949, 7.725], [4.634, 3.85, 9.92], [8.576, 0.774, 6.573], [6.12, 1.372, 5.892], [6.996, 5.216, 7.854], [7.029, 0.372, 6.828], [2.263, 5.254, 11.108], [2.605, 8.134, 6.839], [6.599, 0.377, 8.452], [6.583, 7.89, 6.381], [1.833, 2.097, 19.185], [0.503, 7.264, 18.64], [6.578, 5.556, 24.51], [1.659, 0.308, 22.704], [4.407, 3.848, 20.372], [2.77, 9.054, 22.986], [3.046, 3.865, 18.929], [9.435, 3.806, 22.505], [8.368, 3.879, 18.772], [1.69, 5.501, 18.909], [5.58, 5.603, 20.754], [9.702, 3.757, 20.407], [4.135, 2.058, 24.474], [4.681, 7.892, 17.139], [0.183, 0.304, 24.091], [4.189, 0.308, 22.51], [9.384, 2.057, 24.465], [2.772, 2.057, 22.995], [8.02, 5.555, 22.982], [9.382, 5.56, 24.461], [6.579, 9.05, 24.51], [3.072, 2.104, 20.892], [1.326, 2.056, 24.518], [5.434, 0.302, 24.095], [4.186, 3.804, 22.511], [0.231, 9.13, 20.464], [5.557, 1.902, 20.238], [6.905, 3.803, 22.703], [4.407, 7.31, 20.38], [5.433, 7.302, 24.088], [0.346, 2.057, 20.722], [5.433, 3.804, 24.096], [8.021, 2.054, 22.988], [8.291, 2.147, 20.801], [3.305, 7.177, 18.607], [1.656, 3.806, 22.704], [8.68, 8.946, 17.161], [3.301, 9.366, 16.587], [9.433, 7.304, 22.499], [6.906, 0.304, 22.7], [0.331, 5.534, 20.478], [5.887, 7.149, 18.737], [9.645, 0.374, 20.326], [0.181, 3.805, 24.093], [7.026, 5.5, 19.34], [2.77, 5.557, 22.988], [1.325, 5.558, 24.512], [9.437, 0.309, 22.503], [3.32, 0.573, 18.822], [4.184, 7.303, 22.504], [6.578, 2.052, 24.514], [4.396, 0.255, 20.469], [3.106, 9.014, 20.82], [3.792, 0.437, 14.274], [7.337, 8.873, 18.787], [6.528, 1.678, 17.102], [1.035, 5.395, 16.979], [8.302, 5.485, 20.899], [2.14, 2.138, 17.007], [0.181, 7.305, 24.085], [8.238, 8.891, 20.725], [1.652, 7.306, 22.693], [4.136, 9.053, 24.46], [8.02, 9.054, 22.98], [7.071, 2.232, 18.928], [8.414, 6.997, 18.802], [6.904, 7.304, 22.693], [1.327, 9.052, 24.51], [9.761, 7.338, 20.372], [9.385, 9.056, 24.456], [4.134, 5.558, 24.466], [0.421, 0.63, 18.687], [0.31, 3.261, 16.414], [8.799, 8.698, 14.289], [2.967, 8.889, 14.223], [1.747, 9.216, 18.61], [5.814, 3.953, 18.834], [5.27, 7.508, 13.44], [5.165, 1.087, 12.566], [9.691, 4.744, 14.844], [1.14, 5.818, 12.14], [9.332, 0.86, 12.445], [0.73, 7.757, 14.796], [8.048, 0.356, 18.965], [3.68, 7.084, 15.491], [5.974, 9.445, 17.252], [4.18, 1.172, 16.486], [5.688, 2.58, 14.3], [7.743, 0.02, 15.801], [7.255, 8.463, 12.42], [4.693, 5.023, 14.41], [9.751, 6.891, 16.557]]}, "structure_after_r2SCAN": {"cell_angstrom": [10.5, 10.5, 30.0], "elements": "O O Si O O O O Si Si O O Si O O O Si O O Si Si Si O O Si O O O Si O O Si Si O O O O O Si Si O O O Si Si O O Si O O Si O O O O O O O O O Si O Si Si O O O O Si Si O O Si Hf O O O Hf Hf O O O Hf O Hf O Hf Hf O O Hf Hf O O O O Hf O O O O Hf Hf O Hf Hf O O O O O O O O O Hf Hf Hf Hf O O O O O Hf O O Hf O O O O Hf O O O Hf Hf O O O Hf O O O Pr O Pr Pr O O Pr O O O O O O O Pr O Pr Pr O Pr", "tags": "10001011101011000110110111110011001110110101000100010101111001010000100011221212111121222222212221121212211211221112122212211111111212221122122111111111111111111111", "positions_angstrom": [[2.189, 3.695, 10.784], [0.514, 7.755, 8.28], [7.578, 5.099, 6.319], [5.448, 2.96, 7.673], [6.558, 10.412, 13.445], [6.96, 9.418, 6.102], [6.03, 9.548, 19.632], [10.261, 6.594, 11.637], [2.917, 0.353, 9.87], [1.35, 4.02, 5.735], [8.932, 6.223, 12.504], [0.034, 3.964, 6.719], [1.576, 1.146, 10.388], [6.258, 7.343, 15.259], [3.249, 5.728, 5.965], [6.077, 6.374, 8.573], [7.47, 6.648, 5.745], [9.928, 6.262, 10.09], [1.15, 2.51, 11.097], [3.808, 7.034, 6.729], [5.111, 5.0, 10.924], [10.17, 2.946, 10.59], [5.039, 7.69, 5.9], [10.606, 1.27, 13.4], [3.53, 6.027, 20.322], [1.11, 2.367, 12.73], [10.122, 1.627, 14.866], [8.89, 2.448, 11.459], [6.71, 7.757, 8.006], [0.316, 5.029, 7.91], [7.906, 0.499, 9.565], [8.741, 4.913, 13.518], [4.504, 6.445, 8.103], [2.979, 3.756, 7.806], [7.678, 1.906, 10.503], [3.774, 10.343, 11.118], [10.524, 8.172, 11.884], [4.164, 3.02, 8.63], [5.924, 4.236, 13.758], [0.988, 4.02, 18.358], [4.05, 3.232, 5.482], [1.999, 6.068, 9.627], [5.555, 2.891, 6.067], [5.011, 6.843, 14.328], [9.461, 0.794, 8.913], [3.743, 1.508, 9.038], [9.966, 0.881, 7.383], [0.819, 10.306, 13.225], [0.534, 10.145, 7.071], [2.902, 4.169, 6.215], [2.411, 9.718, 8.81], [6.062, 6.11, 10.181], [6.595, 4.036, 5.555], [8.599, 3.631, 12.513], [0.008, 2.388, 7.107], [7.749, 9.757, 10.531], [7.277, 5.017, 14.166], [3.748, 5.664, 11.486], [5.874, 4.2, 12.092], [0.559, 6.25, 8.921], [9.084, 4.483, 6.153], [10.511, 8.873, 13.38], [1.488, 8.949, 7.725], [4.707, 3.825, 9.908], [8.576, 0.774, 6.573], [6.12, 1.372, 5.892], [6.996, 5.216, 7.854], [7.029, 0.372, 6.828], [2.26, 5.293, 11.02], [2.605, 8.134, 6.839], [6.599, 0.377, 8.452], [6.583, 7.89, 6.381], [2.308, 2.462, 18.743], [0.95, 7.655, 18.164], [7.054, 5.939, 24.041], [2.136, 0.691, 22.235], [4.865, 4.228, 19.913], [3.246, 9.438, 22.517], [3.51, 4.251, 18.473], [9.912, 4.19, 22.037], [8.842, 4.252, 18.272], [2.153, 5.874, 18.439], [6.056, 5.996, 20.298], [10.164, 4.13, 19.95], [4.612, 2.441, 24.006], [5.048, 8.279, 16.667], [0.66, 0.688, 23.622], [4.666, 0.692, 22.041], [9.861, 2.441, 23.997], [3.249, 2.441, 22.526], [8.496, 5.938, 22.513], [9.859, 5.944, 23.993], [7.056, 9.434, 24.042], [3.557, 2.488, 20.428], [1.803, 2.439, 24.049], [5.911, 0.685, 23.626], [4.663, 4.188, 22.042], [0.682, 9.501, 20.041], [6.036, 2.27, 19.789], [7.382, 4.186, 22.234], [4.877, 7.678, 19.922], [5.91, 7.686, 23.62], [0.816, 2.428, 20.28], [5.91, 4.187, 23.627], [8.498, 2.438, 22.519], [8.76, 2.533, 20.326], [3.739, 7.55, 18.167], [2.133, 4.189, 22.236], [9.013, 9.272, 16.69], [3.655, 9.722, 16.156], [9.91, 7.688, 22.03], [7.382, 0.687, 22.232], [0.801, 5.918, 20.004], [6.326, 7.498, 18.208], [10.104, 0.752, 19.858], [0.658, 4.189, 23.625], [7.48, 5.871, 18.883], [3.246, 5.941, 22.52], [1.802, 5.941, 24.043], [9.914, 0.693, 22.034], [3.795, 0.94, 18.379], [4.66, 7.686, 22.036], [7.055, 2.435, 24.046], [4.89, 0.632, 20.013], [3.568, 9.396, 20.347], [3.78, 0.875, 13.883], [7.773, 9.236, 18.333], [6.906, 2.042, 16.69], [1.462, 5.717, 16.538], [8.773, 5.853, 20.429], [2.574, 2.528, 16.597], [0.658, 7.688, 23.617], [8.698, 9.264, 20.247], [2.129, 7.689, 22.225], [4.613, 9.437, 23.992], [8.496, 9.438, 22.512], [7.523, 2.609, 18.466], [8.863, 7.354, 18.35], [7.38, 7.688, 22.224], [1.804, 9.436, 24.042], [10.22, 7.713, 19.914], [9.862, 9.439, 23.987], [4.611, 5.941, 23.997], [0.888, 0.995, 18.245], [0.674, 3.579, 16.089], [9.006, 9.006, 13.872], [3.129, 9.243, 13.826], [2.24, 9.582, 18.271], [6.272, 4.33, 18.396], [5.07, 7.667, 12.929], [5.259, 1.352, 12.312], [9.825, 5.024, 14.665], [1.093, 5.746, 12.06], [9.319, 1.175, 12.38], [0.969, 8.101, 14.4], [8.497, 0.727, 18.496], [3.773, 7.401, 15.191], [6.325, 9.831, 16.84], [4.537, 1.474, 16.056], [5.763, 2.735, 14.195], [7.995, 0.356, 15.407], [7.216, 8.556, 12.409], [4.76, 5.238, 14.216], [10.179, 7.211, 16.206]]}, "notes_on_the_results": {"known_limit": "Where our DFT code holds a lanthanide's 4f shell in the core, it uses pslibrary's PAW files with an added f projector. That projector was set by agreement with VASP, so a repeat in VASP isn't wholly independent. "}, "run_times": ["melt and quench of 2 cells with the learned potential PET-MAD, 64 runs (164 atoms): 1,977 to 4,476 s each on 4 vCPUs (AMD EPYC, Intel Xeon).", "r²SCAN relaxation in our DFT code, 128 runs (164 atoms): 141 to 1,120 s each on 16 vCPUs (AMD EPYC, Intel Xeon).", "HSE06 single point in our DFT code, 4 runs (164 atoms): 504 to 854 s each on 16 vCPUs (AMD EPYC, Intel Xeon)."]}